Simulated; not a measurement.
{"formula": "Ti3PdZn2", "space_group": "Pmmm", "property": "magnetic ground state among collinear orders", "method": {"name": "r²SCAN", "program": "dft", "known_error": "On metals with no moment on V to Ni or in an f shell in our tests, it told rightly whether a magnet has a net moment or is an antiferromagnet in 4 of 7, gave moments to 7 of 18 that have no magnetic order, and made weak magnets' moments several times too large. Its competing phases and elements may have used any of our builds. Put on one zero, their energies agreed within 0.13 meV per atom in nine of ten, but about one magnetic run in fifty ended in another state."}, "notes": ["The moments are spins alone, and a site's is that within a sphere whose radius is about 0.4 of its atom's shortest bond.", "A label such as Ti1 counts that element's sites, in the structure's order.", "r²SCAN can give a metal moments that are too large, or that the real one lacks, and can choose the wrong order."], "caution": "Some of these results are doubtful; see the notes after them.", "values": {"magnetic_order": "antiferromagnetic", "kind_of_order_is_decided_in_this_method": true, "net_moment_μB_per_formula_unit": 0.0, "site_moments_μB": {"Ti1": [0.74, -0.74], "Ti2": [0.72, -0.72]}, "list_of_orders": [{"order": "the ground state's order (spins opposed in none of the Ti1–Ti2 pairs at 2.81 Å, none of the Ti1–Ti1 pairs at 2.81 Å, none of the Ti2–Ti2 pairs at 2.83 Å and all of the Ti1–Ti1 pairs at 3.90 Å)", "energy_meV_per_magnetic_atom": -5.7}, {"order": "parallel spins", "energy_meV_per_magnetic_atom": 0}, {"order": "spins opposed in none of the Ti1–Ti2 pairs at 2.81 Å, none of the Ti1–Ti1 pairs at 2.81 Å, all of the Ti2–Ti2 pairs at 2.83 Å and none of the Ti1–Ti1 pairs at 3.90 Å", "energy_meV_per_magnetic_atom": 8.6}, {"order": "spins opposed in all of the Ti1–Ti2 pairs at 2.81 Å, none of the Ti1–Ti1 pairs at 2.81 Å, none of the Ti2–Ti2 pairs at 2.83 Å and all of the Ti1–Ti1 pairs at 3.90 Å", "energy_meV_per_magnetic_atom": 16.6}]}, "structure": {"cell": {"a": 2.809, "b": 3.895, "c": 8.441}, "sites": [["Ti", "1a", 0, 0, 0], ["Ti", "2q", 0, 0, 0.3326], ["Pd", "1h", 0.5, 0.5, 0.5], ["Zn", "2t", 0.5, 0.5, 0.1675]], "relaxed_in": "r²SCAN", "starting_structure": "a calculated one from the Alexandria database"}, "ground_state": {"method": "r²SCAN", "program": "dft", "energy_above_hull_meV_per_atom": 26}, "notes_on_the_results": {"notes": ["By their coarse meshes of k-points, the list's energies can be several meV off.", "The crystal's relaxation began in space group P4/mmm with 6 atoms in the primitive cell, and didn't keep that symmetry.", "Spins are parallel out to 2.83 Å, and opposed in all of the Ti1–Ti1 pairs at 3.90 Å and in all of the Ti2–Ti2 pairs at 3.90 Å. The spins form alternating (010) layers, 3.9 Å apart. In the usual tetragonal axes of the undistorted crystal, they are (100) layers.", "This is the lowest state found from 35 collinear starts. The list's distances and energies, per Ti, are from rougher runs with fewer k-points, on one structure close to the final one. With the two compared states relaxed and with the full k-points, this state lies 81 meV per Ti below parallel spins. In the list, the lowest state with parallel spins has a net 2.6 μB per formula unit, and the compared run has 1.3. The list leaves out further states, from +10.3 up.", "A start with parallel spins that is relaxed from this order's structure ends 5.5 meV per Ti above it. So the larger difference holds a change of structure, and isn't only a coupling of the spins.", "Parallel spins lie far closer to this order in the list, so they have a lower state than the one that was relaxed. The final difference is then too large for a coupling of the spins."]}}